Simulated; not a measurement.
{"material": "amorphous SiO₂/largely crystalline HfO₂ with an oxide layer of 50% Al and 50% Sc", "family": "dipole layers between amorphous silica and largely crystalline hafnia", "design": {"dopant": "Sc", "codopant": "Al", "share": 50}, "added_cations_1e14_per_cm2": {"Al": 3.63, "Sc": 3.63}, "method": "Learned potentials made this structure. NEP89 quenched the two films, and PET-MAD relaxed them, and then, with every mass set to 25 u, melted the middle of the stack at 5000 K, held it at 3200 K for 4.5 ps, cooled it to 1400 K in 9 ps and then to 100 K, and relaxed it. r²SCAN at 500 eV (PAW, Γ point, dipole correction) then relaxed it for up to 12 steps, towards 0.12 eV/Å. Atoms tagged 0 stayed where the potentials put them, and those tagged 2 moved as one body. The undoped stacks' and crystalline oxides' values were calculated beforehand in the DFT code, with the same PAW files. A threshold shift is the vacuum step of a blank, which is the same stack with a layer of HfO₂, less this stack's.", "check_against_measurements": "This method missed its check: for six elements, differences between mean shifts were 0.32 V off, where 0.25 was allowed and predicting no change gives 0.44. That supports a large change's direction, and not its size. The other quantities are unchecked. Measured with Al alone, in other stacks: +40 mV for each 10¹⁴/cm² (Suarez-Segovia et al., IEEE Electron Device Letters), and +0.12 V for 0.56 nm of its oxide (Zheng et al., IEEE Transactions on Electron Devices, 2022). Measured with Sc alone, in other stacks: −0.05 V for a whole film of its oxide, with fixed charge taken out (Adachi et al., ECS Transactions 11(4), 157, 2007).", "limits": "There is no silicon channel, gate metal or fixed charge, and the layer was put at the interface by hand. The potentials have no explicit long-range electrostatics. PET-MAD's energies favour large dipoles more than r²SCAN's do, so it probably exaggerates differences between layers. The slab's free faces can set its gap. The melt's height is fixed by an assumed volume for each oxide, which the added thickness mostly repeats.", "note": "This is one small glass. Its step scatters from glass to glass by 0.6 to 1.2 V, depending on the layer, so only the mean of many is a prediction. A state's shares are as the DFT code divides it among the atoms, and another division would give other shares.", "zero_of_the_shifts": "The blank only adds HfO₂ to HfO₂, which should shift nothing, yet its vacuum step lies 0.26 ± 0.05 V from that of the stack with no layer, for an unknown cause. So the zero of these shifts is unsure by about that much, and those from the blank were mostly more negative than the measured ones. This layer's mean shift is negative from the blank and positive from the stack with no layer, so the calculation doesn't show which way it moves a threshold.", "threshold_shift_of_all_cells_V": {"mean": -0.108, "standard_error": 0.071, "cells": 127, "mean_from_the_stack_with_no_layer": 0.156}, "r2SCAN": {"vacuum_step_hafnia_less_silica_eV": 0.183, "slab_gap_eV": 3.849, "highest_filled_state_shares": {"Si": 0.0, "O": 0.95, "Hf": 0.05, "Sc": 0.0, "Al": 0.0}, "lowest_empty_state_shares": {"Si": 0.23, "O": 0.64, "Hf": 0.04, "Sc": 0.08, "Al": 0.02}, "threshold_shift_V": -1.784, "largest_force_left_eV_per_angstrom": 0.038, "dopants": {"Al": {"effective_coordination_number": 4.18, "oxygen_bond_angstrom": 1.809, "share_of_its_oxygens_on_Si": 0.43, "share_of_its_oxygens_on_Hf": 0.36}, "Sc": {"effective_coordination_number": 5.02, "oxygen_bond_angstrom": 2.093, "share_of_its_oxygens_on_Si": 0.24, "share_of_its_oxygens_on_Hf": 0.59}}, "Si_O_Si_bridges": 43, "oxygens_on_one_Si": 9, "O_O_bonds": 0}, "structure_from_the_learned_potentials": {"cell_angstrom": [10.5, 10.5, 28.0], "elements": "Si Si Si Si O Si O O O O O O O O Si O Si O O O O Si Si O Si O Si Si O Si O Si O O Si O O Si Si O Si O O O Si O Si O O O O O O O O Si O O O Si O O O O O O Si O O O Si O O O O Hf Hf Hf O O Hf O Hf O Hf O O Hf O O Hf Hf O O Hf Hf O O Hf Hf O O O O Hf O O Hf O Hf O O Hf O O O O O O O Hf O O O O Hf Hf O O O O O Hf Hf O O O O O O O O Hf Hf Sc O Al Sc O O Al O Sc O O Al Sc O O Al O O O O", "tags": "10110101010010101001100110010000001010010001110011011111001011010101111012222222211112211112212111111122111221212121221211121121221112221212222211111111111111111111", "positions_angstrom": [[4.275, 8.474, 13.901], [0.029, 0.477, 6.059], [5.704, 1.166, 10.829], [1.476, 1.062, 9.787], [0.359, 4.674, 5.419], [10.062, 3.49, 10.683], [9.82, 3.483, 7.441], [7.377, 8.962, 12.084], [0.684, 6.24, 7.629], [4.708, 9.808, 14.711], [0.181, 1.954, 5.407], [3.672, 9.9, 7.711], [10.355, 7.463, 9.955], [10.15, 7.222, 5.43], [4.629, 3.816, 9.367], [7.643, 7.976, 5.508], [10.309, 6.166, 8.991], [6.54, 6.491, 7.306], [8.519, 3.264, 5.139], [4.011, 8.623, 12.268], [1.379, 8.508, 11.929], [5.299, 6.483, 8.318], [2.772, 0.63, 7.109], [1.824, 4.424, 12.403], [8.094, 9.992, 11.069], [7.267, 3.893, 7.361], [9.726, 9.904, 8.579], [2.161, 4.99, 10.939], [4.418, 3.445, 7.81], [9.18, 8.419, 5.935], [9.658, 9.838, 5.259], [4.358, 3.107, 6.24], [4.987, 6.878, 5.228], [2.139, 1.494, 8.337], [0.542, 4.087, 13.447], [1.559, 10.446, 6.267], [5.392, 7.34, 14.067], [0.732, 6.16, 5.999], [6.57, 6.749, 5.718], [5.252, 7.991, 8.926], [3.713, 6.039, 5.89], [9.44, 8.628, 7.554], [3.912, 6.239, 7.494], [5.448, 2.644, 10.124], [4.345, 9.335, 9.08], [2.692, 6.498, 10.986], [8.556, 4.02, 8.316], [9.779, 0.637, 7.503], [4.95, 1.087, 12.24], [3.601, 1.982, 14.237], [2.232, 6.563, 5.497], [0.422, 2.236, 10.247], [5.406, 5.269, 9.406], [9.65, 7.407, 12.567], [8.682, 3.432, 9.829], [10.342, 8.255, 11.409], [7.074, 5.351, 5.068], [8.817, 5.601, 8.639], [9.889, 3.797, 12.25], [9.993, 3.36, 5.83], [0.548, 4.923, 10.093], [5.214, 0.002, 9.783], [3.708, 4.437, 5.542], [0.614, 10.182, 9.407], [3.584, 1.677, 6.151], [2.56, 2.425, 16.724], [7.146, 3.866, 5.736], [3.167, 4.062, 10.102], [3.043, 8.84, 9.908], [8.357, 9.822, 9.45], [2.841, 8.104, 11.307], [5.812, 2.971, 5.506], [7.472, 2.568, 18.544], [0.644, 6.467, 22.879], [7.648, 6.466, 22.872], [4.147, 10.348, 21.402], [5.896, 2.512, 22.502], [7.647, 10.35, 21.403], [5.897, 3.983, 21.11], [9.399, 6.511, 20.917], [9.396, 2.512, 22.509], [5.454, 2.527, 16.684], [4.182, 9.155, 17.727], [4.26, 0.033, 19.29], [0.77, 9.278, 17.308], [5.898, 6.51, 20.917], [9.398, 3.983, 21.118], [6.143, 6.176, 15.491], [4.151, 5.439, 15.584], [4.104, 5.283, 19.119], [7.47, 9.273, 17.717], [7.647, 5.098, 21.399], [7.643, 3.66, 22.93], [0.652, 5.379, 19.361], [0.647, 5.1, 21.405], [7.421, 3.206, 16.474], [4.054, 2.628, 18.867], [0.446, 7.769, 18.593], [3.974, 4.088, 17.269], [2.282, 1.566, 18.637], [5.982, 5.031, 17.332], [0.786, 2.752, 14.288], [2.394, 1.263, 20.92], [2.396, 9.236, 21.118], [9.467, 1.649, 18.755], [0.431, 0.094, 18.968], [4.24, 7.781, 19.105], [0.645, 10.35, 21.405], [5.899, 1.26, 20.919], [5.982, 6.449, 18.809], [2.393, 6.514, 20.921], [0.628, 2.626, 18.942], [4.147, 5.098, 21.401], [5.929, 7.771, 17.057], [4.148, 6.465, 22.875], [8.089, 7.221, 14.778], [9.396, 9.234, 21.113], [4.148, 3.657, 22.928], [2.523, 10.324, 17.52], [5.898, 9.232, 21.113], [5.758, 1.488, 18.752], [7.608, 0.072, 19.225], [7.669, 5.303, 19.347], [0.646, 1.217, 22.88], [9.228, 5.808, 16.893], [9.419, 6.301, 18.787], [2.397, 2.512, 22.505], [9.167, 9.869, 16.934], [7.645, 8.908, 22.93], [0.644, 8.91, 22.93], [2.596, 7.863, 17.128], [7.349, 1.597, 15.142], [2.3, 6.554, 18.805], [2.396, 7.762, 22.506], [4.147, 8.907, 22.929], [0.647, 3.66, 22.932], [0.405, 7.805, 15.632], [7.647, 1.217, 22.879], [7.799, 7.735, 18.847], [4.146, 1.215, 22.874], [2.397, 3.984, 21.116], [9.396, 1.263, 20.923], [5.897, 7.76, 22.502], [9.396, 7.761, 22.503], [2.299, 6.446, 15.609], [7.304, 0.924, 11.117], [1.99, 1.658, 15.087], [0.926, 9.271, 14.097], [0.308, 5.384, 14.416], [2.769, 8.009, 14.383], [9.652, 6.498, 15.35], [5.813, 10.461, 17.259], [9.273, 0.764, 15.366], [2.537, 1.013, 10.976], [9.697, 9.756, 11.465], [3.23, 1.103, 12.631], [5.328, 1.184, 15.01], [9.272, 2.254, 16.795], [2.254, 5.25, 17.265], [8.381, 8.351, 13.43], [1.991, 0.3, 13.557], [9.345, 9.702, 14.102], [7.21, 4.575, 15.064], [0.798, 0.274, 15.689]]}, "structure_after_r2SCAN": {"cell_angstrom": [10.5, 10.5, 28.0], "elements": "Si Si Si Si O Si O O O O O O O O Si O Si O O O O Si Si O Si O Si Si O Si O Si O O Si O O Si Si O Si O O O Si O Si O O O O O O O O Si O O O Si O O O O O O Si O O O Si O O O O Hf Hf Hf O O Hf O Hf O Hf O O Hf O O Hf Hf O O Hf Hf O O Hf Hf O O O O Hf O O Hf O Hf O O Hf O O O O O O O Hf O O O O Hf Hf O O O O O Hf Hf O O O O O O O O Hf Hf Sc O Al Sc O O Al O Sc O O Al Sc O O Al O O O O", "tags": "10110101010010101001100110010000001010010001110011011111001011010101111012222222211112211112212111111122111221212121221211121121221112221212222211111111111111111111", "positions_angstrom": [[3.864, 8.166, 13.837], [0.029, 0.477, 6.059], [5.603, 1.109, 10.873], [1.455, 1.028, 9.76], [0.359, 4.674, 5.419], [10.004, 3.424, 10.619], [9.82, 3.483, 7.441], [7.232, 8.738, 11.79], [0.684, 6.24, 7.629], [4.19, 9.35, 14.89], [0.181, 1.954, 5.407], [3.672, 9.9, 7.711], [10.266, 7.456, 9.865], [10.15, 7.222, 5.43], [4.606, 3.798, 9.38], [7.643, 7.976, 5.508], [10.303, 6.132, 8.972], [6.54, 6.491, 7.306], [8.519, 3.264, 5.139], [3.779, 8.67, 12.254], [1.228, 8.488, 11.759], [5.299, 6.483, 8.318], [2.772, 0.63, 7.109], [1.706, 4.302, 12.345], [7.968, 9.92, 10.98], [7.267, 3.893, 7.361], [9.726, 9.904, 8.579], [2.101, 4.928, 10.926], [4.418, 3.445, 7.81], [9.18, 8.419, 5.935], [9.658, 9.838, 5.259], [4.358, 3.107, 6.24], [4.987, 6.878, 5.228], [2.139, 1.494, 8.337], [0.407, 3.884, 13.344], [1.559, 10.446, 6.267], [4.989, 7.031, 13.831], [0.732, 6.16, 5.999], [6.57, 6.749, 5.718], [5.262, 7.987, 8.916], [3.713, 6.039, 5.89], [9.44, 8.628, 7.554], [3.912, 6.239, 7.494], [5.36, 2.603, 10.175], [4.316, 9.3, 9.074], [2.59, 6.444, 10.987], [8.556, 4.02, 8.316], [9.779, 0.637, 7.503], [4.833, 0.907, 12.256], [3.381, 1.619, 14.204], [2.232, 6.563, 5.497], [0.399, 2.204, 10.186], [5.394, 5.251, 9.396], [9.564, 7.334, 12.474], [8.623, 3.371, 9.787], [10.205, 8.214, 11.311], [7.074, 5.351, 5.068], [8.817, 5.601, 8.639], [9.749, 3.692, 12.164], [9.993, 3.36, 5.83], [0.497, 4.881, 10.054], [5.156, -0.031, 9.782], [3.708, 4.437, 5.542], [0.604, 10.145, 9.399], [3.584, 1.677, 6.151], [2.219, 2.066, 16.542], [7.146, 3.866, 5.736], [3.124, 4.049, 10.066], [2.998, 8.737, 9.824], [8.311, 9.883, 9.371], [2.698, 8.063, 11.236], [5.812, 2.971, 5.506], [7.132, 2.091, 18.317], [0.249, 5.991, 22.569], [7.252, 5.99, 22.562], [3.752, 9.872, 21.091], [5.501, 2.036, 22.192], [7.251, 9.873, 21.093], [5.501, 3.507, 20.799], [9.004, 6.035, 20.606], [9.0, 2.036, 22.198], [5.109, 2.187, 16.523], [3.828, 8.768, 17.334], [3.899, -0.412, 18.956], [0.42, 8.909, 17.096], [5.503, 6.034, 20.606], [9.002, 3.507, 20.808], [5.752, 5.792, 15.208], [3.783, 5.06, 15.311], [3.722, 4.855, 18.822], [7.126, 8.899, 17.42], [7.252, 4.621, 21.089], [7.247, 3.184, 22.619], [0.269, 4.936, 19.038], [0.252, 4.623, 21.094], [7.074, 2.953, 16.296], [3.677, 2.219, 18.66], [0.061, 7.334, 18.294], [3.579, 3.669, 17.048], [1.918, 1.119, 18.426], [5.636, 4.658, 17.036], [0.633, 2.524, 14.113], [1.998, 0.787, 20.609], [2.0, 8.76, 20.808], [9.071, 1.127, 18.434], [0.145, -0.396, 18.802], [3.888, 7.358, 18.712], [0.249, 9.874, 21.095], [5.503, 0.784, 20.609], [5.617, 6.068, 18.508], [1.998, 6.038, 20.611], [0.224, 2.112, 18.646], [3.751, 4.622, 21.09], [5.609, 7.39, 16.732], [3.753, 5.988, 22.564], [7.756, 6.883, 14.462], [9.0, 8.758, 20.803], [3.752, 3.181, 22.617], [2.167, 9.945, 17.204], [5.502, 8.756, 20.802], [5.377, 1.084, 18.511], [7.167, -0.405, 18.966], [7.288, 4.874, 19.024], [0.251, 0.741, 22.569], [8.797, 5.409, 16.579], [9.045, 5.864, 18.498], [2.001, 2.035, 22.195], [8.83, 9.792, 16.872], [7.25, 8.432, 22.619], [0.248, 8.433, 22.62], [2.195, 7.482, 16.83], [7.0, 1.289, 14.992], [1.912, 6.147, 18.508], [2.0, 7.286, 22.196], [3.752, 8.43, 22.618], [0.252, 3.184, 22.622], [-0.067, 7.589, 15.435], [7.252, 0.741, 22.568], [7.45, 7.332, 18.511], [3.75, 0.739, 22.564], [2.001, 3.508, 20.806], [9.001, 0.787, 20.612], [5.502, 7.284, 22.192], [9.0, 7.285, 22.192], [1.961, 6.045, 15.341], [7.206, 0.852, 11.149], [1.705, 1.305, 14.927], [0.54, 9.032, 13.937], [0.108, 5.17, 14.292], [2.34, 7.626, 14.082], [9.298, 6.214, 15.126], [5.499, 10.116, 16.954], [8.925, 0.573, 15.178], [2.495, 0.916, 10.94], [9.561, 9.707, 11.42], [3.092, 0.8, 12.609], [5.046, 0.785, 15.022], [8.93, 2.069, 16.55], [1.875, 4.861, 16.971], [8.096, 8.1, 13.225], [1.732, 0.034, 13.426], [8.91, 9.476, 13.974], [6.81, 4.2, 14.764], [0.425, -0.013, 15.48]]}, "run_times": ["melt and quench of 2 cells with the learned potential PET-MAD, 64 runs (164 atoms): 2,060 to 5,225 s each on 4 vCPUs (AMD EPYC, Intel Xeon).", "r²SCAN relaxation, 128 runs (164 atoms): 98 to 963 s each on 16 vCPUs (AMD EPYC, Intel Xeon).", "HSE06 single point, 4 runs (164 atoms): 377 to 1,376 s each on 16 vCPUs (AMD EPYC, Intel Xeon)."]}